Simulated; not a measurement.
{"formula": "InGa3P4", "space_group": "P-43m", "property": "point defect", "of": {"defect": "Si on Ga's site"}, "method": {"name": "DD-RSH-CAM supercell at one k-point, with the atoms held where r²SCAN left them after a search in PBEsol, and corrected for its size", "program": "VASP 6.6.1, with our DFT code for the band gap and the permittivities, and pydefect 0.10.1 for the correction", "known_error": "Seventeen donors' levels were 0.19 eV from measured ones on average, but the six deeper than 0.1 eV were 0.4 off and the worst 1.7."}, "notes": ["Charges from +1 to −1 were calculated, in a supercell of 48 atoms whose images lie 9.6 Å apart. There, at one mean-value k-point, away from Γ, VASP relaxed eight defect structures with PBEsol, and then, with r²SCAN, the best at each charge that the defect held. A relaxation stops, often at its first step in the second functional, once it is predicted to gain under 4 meV more in the first or 8 meV in the second, and that gain is counted. One that runs out of steps may have up to 50 meV left. The size correction (after Kumagai and Oba) uses a static permittivity of 11.9.", "A DX centre isn't ruled out, since the search has missed that deep state of charge −1 in other such donors. Only the nearest neighbours are listed, so longer bonds may be left out.", "A shallow level's depth isn't the hybrid's own, since the model takes its mass and permittivity from the study in r²SCAN.", "The remaining notes are on the crystal's structure and ground state.", "The gap in r²SCAN is typically 20 to 30% too narrow, by our tests."], "caution": "Some of these results are doubtful; see the notes after them.", "values": {"host_band_gap_eV": 2.15, "stable_charges": [1, 0], "transition_levels": [{"charges": "+1/0", "above_valence_band_eV": 2.13, "below_conduction_band_eV": 0.02, "kind": "shallow donor"}]}, "structure": {"cell": {"a": 5.566}, "sites": [["In", "1a", 0, 0, 0], ["Ga", "3c", 0, 0.5, 0.5], ["P", "4e", 0.2602, 0.2602, 0.2602]], "relaxed_in": "r²SCAN", "starting_structure": "an ordered model of a disordered alloy, made by putting other elements into a structure from the Materials Project or the Crystallography Open Database and relaxing it with the learned potential PET-OMat"}, "ground_state": {"method": "r²SCAN", "program": "our DFT code", "energy_above_hull_meV_per_atom": 25, "magnetic_order": "none"}, "repeats": [{"of": "the study of a defect in DD-RSH-CAM", "report": ["Our DFT code repeated one DD-RSH-CAM run for each charge that counts, on the structure that was picked from VASP's runs, with its own PAW files. Counting from the valence-band top, it has (+1/0) shallow, about 0.017 eV from the conduction-band bottom by a hydrogen-like model (shallow, about 0.017 eV from the conduction-band bottom by a hydrogen-like model). VASP's values are in brackets. Any hydrogen-like estimate comes from our DFT code's own mass. The gap, the step from the supercell's k-point to the true valence-band top and the permittivity weren't repeated. Our DFT code's orbitals weren't examined, so VASP's runs decide which states count. A shallow level is a hydrogen-like estimate, and the search for a deeper state wasn't repeated.", "VASP finds no acceptor level, and the states that our DFT code repeated give none.", "The repeat doesn't remove any doubt that the notes give."], "run_times": {"this_calculation": ["Our DFT code, DD-RSH-CAM single point, 3 runs (48 atoms, 1 k-point): from 2.6 min (charged cell) to 2.9 min on 16 vCPUs (AMD EPYC), summing to 8.3 min.", "pydefect, finite-size charge corrections, 2 runs: 2 s each on 4 vCPUs (Intel Xeon).", "Our DFT code, r²SCAN single point with band energies (8 atoms, 108 k-points, bands at 26 k-points): 8 s on 4 vCPUs (AMD EPYC).", "Together these used 2.2 vCPU-hours."]}}], "notes_on_the_results": {"notes": ["VASP then ran DD-RSH-CAM on three of the defect's structures and on the perfect cell, with the atoms held. Those are the states that were stable in r²SCAN or might become so, and the hybrid hasn't tested any other charge. The valence-band top is the perfect cell's highest level, moved by r²SCAN's step from its k-point to the true top, and the gap of 2.2 eV is DD-RSH-CAM's by our DFT code. DD-RSH-CAM's share of exact exchange falls from 100% at short range to 10% at long range, which is the inverse of the crystal's electronic permittivity, and is half way between at 0.4 Å.", "As the Fermi level rises through the gap, the defect's charge goes from +1 to 0. (+1/0) is shallow: no deeper state of its electron was found, and a hydrogen-like model with a calculated band mass of 0.18 free-electron masses binds it by roughly 0.017 eV. No negative state was found to be stable in the gap (though the crossing (+1/−1) lies only 0.21 eV inside the conduction band).", "Counting from the valence-band top, the study from r²SCAN's energies, in HSE06's gap of 2.0 eV, has (+1/0) shallow, about 0.017 eV from the conduction-band bottom by a hydrogen-like model.", "At a charge of +1, it has 4 P at 2.29 Å, where Ga had 4 P at 2.38 Å.", "In DD-RSH-CAM some of the charge is in a band at a charge of 0, so that state is left out.", "These further numbers aren't settled. A state at a charge of 0 isn't counted, since some of the charge is in a band. If it is counted, then by DD-RSH-CAM's own states, at +1, 0 and −1, (+1/0) lies 0.00 eV below the conduction-band bottom. The energy of so spread an electron depends on the cell. At its one k-point, the perfect crystal's lowest empty level lies 0.48 eV above the conduction-band bottom, and the electron gains up to 0.19 eV by exchange with itself."]}, "run_times": {"this_property": ["Our DFT code, r²SCAN DFPT permittivity and Born charges with their ground state (8 atoms, 5×5×5 k-mesh, 7×7×7 k-mesh for the density and further k-points of its own for the field's response): 45 s on 4 vCPUs (AMD EPYC).", "Our DFT code, RPA@r²SCAN dielectric matrix at one q-point with its ground state (8 atoms, 4 k-points, 720 empty bands, 150 eV screening cutoff): 8 s on 16 vCPUs (AMD EPYC).", "Our DFT code, DD-RSH-CAM single point (8 atoms, 54 k-points): 18 s on 16 vCPUs (AMD EPYC).", "Our DFT code, DD-RSH-CAM's screened stand-in single point with band energies (8 atoms, 54 k-points, bands at 1 k-point): 25 s on 16 vCPUs (AMD EPYC).", "Our DFT code, r²SCAN single point (8 atoms, 54 k-points): 6 s on 4 vCPUs (AMD EPYC).", "Our DFT code, HSE06 single point with band energies (8 atoms, 54 k-points, bands at 1 k-point): 13 s on 16 vCPUs (AMD EPYC).", "Our DFT code, r²SCAN single point with band energies (8 atoms, 108 k-points, bands at 4 k-points): 6 s on 4 vCPUs (AMD EPYC).", "Our DFT code, r²SCAN DFPT Γ-point phonons, permittivity and Born charges with their ground state (8 atoms, 5×5×5 k-mesh, 7×7×7 k-mesh for the density and further k-points of its own for the field's response): 20 s on 16 vCPUs (AMD EPYC).", "pydefect, finite-size charge corrections, 9 runs: 2 to 4 s each on 4 vCPUs, summing to 20 s.", "Its runs, timed or not, include those on the perfect crystal, and the semilocal search for the defect's structures."]}}